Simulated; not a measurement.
{"formula": "Ta2NbTe4Se2", "space_group": "P3m1", "property": "relaxed structure and formation energy", "method": {"name": "r²SCAN+rVV10", "program": "dft", "known_error": "On layered crystals in our tests, it missed measured formation enthalpies by 0.08 eV per atom and volumes by 1.9% on average. Its competing phases and elements may have used any of our builds. Put on one zero, their energies agreed within 0.13 meV per atom in nine of ten, but about one magnetic run in fifty ended in another state."}, "notes": ["A learned potential took the relaxation's first steps, and DFT finished it. No distortion of lower symmetry was looked for, except any that an order of spins or orbitals brings, so the crystal may be unstable against one.", "The hull is built from a list of measured and predicted phases of these elements, in the same method. Most of those were relaxed by a learned potential and then loosely by DFT, which in a few left the potential's cell as it was.", "In our tests the cohesive energies of 22 transition metals missed by 0.4 eV per atom on average, and a compound carries its elements' errors in proportion.", "The states at the Fermi level are averaged over about 0.1 eV.", "A label such as Ta1 counts that element's sites, in the structure's order.", "The formation energy is relative to bcc Ta, bcc Nb, trigonal Te and trigonal Se.", "Our list of phases has no other structure of this formula, so none was compared.", "r²SCAN+rVV10 can give a metal moments that are too large, or that the real one lacks, and can choose the wrong order."], "caution": "Some of these results are doubtful; see the notes after them.", "structure": {"cell": {"a": 3.609, "c": 21.229}, "sites": [["Ta", "1a", 0, 0, 0], ["Ta", "1b", "1/3", "2/3", 0.3354], ["Nb", "1a", 0, 0, 0.6531], ["Te", "1a", 0, 0, 0.2483], ["Te", "1a", 0, 0, 0.4224], ["Te", "1b", "1/3", "2/3", 0.087], ["Te", "1b", "1/3", "2/3", 0.9129], ["Se", "1b", "1/3", "2/3", 0.5764], ["Se", "1b", "1/3", "2/3", 0.7297]], "relaxed_in": "r²SCAN+rVV10", "before_relaxation": {"source": "a calculated one from the Alexandria database", "space_group": "P3m1", "cell": {"a": 3.621, "c": 22.18}, "sites": [["Ta", "1a", 0, 0, 0], ["Ta", "1b", "1/3", "2/3", 0.3341], ["Nb", "1a", 0, 0, 0.6529], ["Te", "1a", 0, 0, 0.2498], ["Te", "1a", 0, 0, 0.4183], ["Te", "1b", "1/3", "2/3", 0.0841], ["Te", "1b", "1/3", "2/3", 0.9157], ["Se", "1b", "1/3", "2/3", 0.5788], ["Se", "1b", "1/3", "2/3", 0.7267]]}}, "values": {"formation_energy_eV_per_atom": -0.576, "energy_above_hull_meV_per_atom": 63, "cohesive_energy_eV_per_atom": 4.89, "band_gap_eV": 0.0, "states_at_fermi_level_per_eV_per_atom": 0.45, "unenhanced_sommerfeld_coefficient_mJ_per_K2_per_mol_of_atoms": 1.07, "density_g_per_cm3": 7.79, "volume_Å3_per_atom": 26.61, "magnetic_order": "antiferromagnetic", "kind_of_order_is_decided_in_this_method": false, "net_moment_μB_per_formula_unit": 0.0, "dimensions_of_bonding": 2, "is_polar": true, "nearest_neighbours_Å": {"Nb–Se": 2.64, "Ta–Te": 2.78}, "neighbours": {"Ta1 and Ta2": "6 Te at 2.78 to 2.79 Å and 6 Ta at 3.61 Å [TaTe₆ trigonal prism]", "Nb": "6 Se at 2.64 Å [NbSe₆ trigonal prism]", "Te1, Te2, Te3 and Te4": "3 Ta at 2.78 to 2.79 Å", "Se1 and Se2": "3 Nb at 2.64 Å"}, "shortest_distances_of_other_pairs_Å": {"Nb–Nb": 3.61}, "lowest_mixture_of_other_formulas": [{"formula": "TaNb2Te6", "space_group": "Cm", "share_of_atoms": 0.5, "formation_energy_eV_per_atom": -0.511, "structure_is_by_analogy": true}, {"formula": "TaSe2", "space_group": "P6_3/mmc", "share_of_atoms": 0.25, "formation_energy_eV_per_atom": -0.938, "structure_is_from": "the Materials Project"}, {"formula": "Ta3Te4Se2", "space_group": "Cm", "share_of_atoms": 0.25, "formation_energy_eV_per_atom": -0.598, "structure_is_from": "our own calculations"}], "energy_above_that_mixture_meV_per_atom": 63}, "notes_on_the_results": {"notes": ["Through its 6 Te, each Ta shares edges with 6 Ta. Through its 6 Se, Nb shares edges with 6 Nb.", "The strongest bonds, judged by their lengths, form layers, and the shortest contact between those is Te–Se at 3.88 Å.", "The magnetic order is undecided, since the lowest states are too close to rank with confidence.", "Its bands and formation energy have no values with spin–orbit coupling, since the further runs for that didn't find the crystal's magnetic state again. Those runs have no gap, with the coupling or without it."]}, "run_times": {"relaxation_and_ground_state": ["The learned potential PET-MAD, first guess at the structure, which DFT may not use (9 atoms): 12 s on 4 vCPUs (AMD EPYC).", "r²SCAN+rVV10 single point, 6 runs (9 atoms): from 9 s (200 k-points, light settings) to 34 s (200 k-points, spin-polarised, light settings) on 4 vCPUs (AMD EPYC), summing to 2.7 min.", "r²SCAN+rVV10 single point, 13 runs (spin-polarised, light settings): from 12 s (18 atoms, 100 k-points) to 2.0 min (36 atoms, 72 k-points) on 16 vCPUs (AMD EPYC), summing to 6.6 min.", "r²SCAN+rVV10 relaxation, 5 runs (spin-polarised): from 35 s (9 atoms, 441 k-points, 5 steps) to 90 s (18 atoms, 225 k-points, 4 steps) on 16 vCPUs, summing to 4.5 min.", "r²SCAN+rVV10 single point with band energies (18 atoms, 225 k-points, bands at 68 k-points, spin-polarised): 54 s on 16 vCPUs (AMD EPYC).", "r²SCAN+rVV10 single point with density of states (18 atoms, 64 k-points, 512-point k-mesh for the density of states, spin-polarised): 36 s on 16 vCPUs (AMD EPYC).", "r²SCAN+rVV10+SOC single point with density of states (18 atoms, 64 k-points, 512-point k-mesh for the density of states): 90 s on 16 vCPUs (AMD EPYC).", "Together these used 4.0 vCPU-hours."]}}